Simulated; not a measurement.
{"formula": "WRu3", "space_group": "Pmm2", "property": "relaxed structure and formation energy", "method": {"name": "r²SCAN", "program": "dft", "known_error": "On alloys and other crystals with few anions or none in our tests, it missed measured formation enthalpies by 0.05 eV per atom and volumes by 1.5% on average. Its competing phases and elements may have used one too. Put on one zero, their energies agreed within 0.13 meV per atom in nine of ten, but about one magnetic run in fifty ended in another state."}, "notes": ["A learned potential took the relaxation's first steps, and DFT finished it. No distortion of lower symmetry was looked for, except any that an order of spins or orbitals brings, so the crystal may be unstable against one.", "The values with spin–orbit coupling rest on a further run, with no atom moved. All the others leave it out.", "The hull is built from a list of measured and predicted phases of these elements, in the same method. Most of those were relaxed by a learned potential and then loosely by DFT, which in a few left the potential's cell as it was.", "In our tests the cohesive energies of 22 transition metals missed by 0.4 eV per atom on average, and a compound carries its elements' errors in proportion.", "The states at the Fermi level are averaged over about 0.1 eV.", "A label such as Ru1 counts that element's sites, in the structure's order.", "The formation energy is relative to bcc W and hcp Ru."], "caution": "Some of these results are doubtful; see the notes after them.", "structure": {"cell": {"a": 2.76, "b": 4.34, "c": 4.704}, "sites": [["W", "1a", 0, 0, 0], ["Ru", "1b", 0, 0.5, 0.3389], ["Ru", "1c", 0.5, 0, 0.4891], ["Ru", "1d", 0.5, 0.5, 0.8341]], "relaxed_in": "r²SCAN", "before_relaxation": {"source": "a calculated one from the Alexandria database", "space_group": "Pmm2", "cell": {"a": 2.778, "b": 4.385, "c": 4.742}, "sites": [["W", "1a", 0, 0, 0], ["Ru", "1b", 0, 0.5, 0.3391], ["Ru", "1c", 0.5, 0, 0.4899], ["Ru", "1d", 0.5, 0.5, 0.8349]]}}, "values": {"formation_energy_eV_per_atom": -0.011, "energy_above_hull_meV_per_atom": 40, "cohesive_energy_eV_per_atom": 6.73, "band_gap_eV": 0.0, "states_at_fermi_level_per_eV_per_atom": 0.84, "unenhanced_sommerfeld_coefficient_mJ_per_K2_per_mol_of_atoms": 1.99, "density_g_per_cm3": 14.36, "volume_Å3_per_atom": 14.08, "magnetic_order": "none", "formation_energy_with_spin_orbit_eV_per_atom": -0.007, "band_gap_with_spin_orbit_eV": 0.0, "states_at_fermi_level_with_spin_orbit_per_eV_per_atom": 0.85, "dimensions_of_bonding": 3, "is_polar": true, "nearest_neighbours_Å": {"Ru–Ru": 2.67, "W–Ru": 2.68}, "neighbours": {"W": "10 Ru (2 at 2.68, 6 at 2.69 and 2 at 2.77 Å) and 2 W at 2.76 Å [anticuboctahedron]", "Ru1": "10 Ru at 2.67 to 2.76 Å and 2 W at 2.69 Å [anticuboctahedron]", "Ru2": "8 Ru (4 at 2.67, 2 at 2.71 and 2 at 2.76 Å) and 4 W (2 at 2.68 and 2 at 2.77 Å) [anticuboctahedron]", "Ru3": "4 W at 2.69 Å and 8 Ru (4 at 2.71, 2 at 2.75 and 2 at 2.76 Å) [anticuboctahedron]"}, "lowest_mixture_of_other_formulas": [{"formula": "W3Ru13", "space_group": "P-6m2", "share_of_atoms": 0.923, "formation_energy_eV_per_atom": -0.052, "structure_is_from": "our own calculations"}, {"formula": "W", "share_of_atoms": 0.077}], "energy_above_that_mixture_meV_per_atom": 37}, "notes_on_the_results": {"notes": ["The crystal lies 40 meV per atom above another structure of this formula, one from the Materials Project in space group P6_3/mmc. That structure has a formation energy of −0.051 eV per atom and 14.0 Å³ per atom, and is listed with 8 atoms in its primitive cell. On its own mesh of k-points, that structure's gap is zero in r²SCAN.", "No lower state came from starting with parallel or opposed spins."]}, "run_times": {"relaxation_and_ground_state": ["The learned potential PET-MAD, first guess at the structure, which DFT may not use (4 atoms): 9 s on 4 vCPUs (Intel Xeon).", "r²SCAN single point, 19 runs: from 8 s (4 atoms, 540 k-points, light settings) to 24 s (8 atoms, 288 k-points, spin-polarised, light settings) on 4 vCPUs (AMD EPYC), summing to 3.9 min.", "r²SCAN relaxation (4 atoms, 648 k-points, 5 steps): 14 s on 4 vCPUs (AMD EPYC).", "r²SCAN relaxation (4 atoms, 3,740 k-points, 6 steps): 28 s on 16 vCPUs (AMD EPYC).", "r²SCAN single point with band energies (4 atoms, 770 k-points, bands at 584 k-points): 18 s on 4 vCPUs (AMD EPYC).", "r²SCAN single point with density of states (4 atoms, 2,662 k-points): 26 s on 4 vCPUs (AMD EPYC).", "r²SCAN+SOC single point with density of states (4 atoms, 2,662 k-points): 27 s on 16 vCPUs (AMD EPYC).", "Together these used 35 vCPU-minutes."]}}